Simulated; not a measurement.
{"formula": "BSe", "space_group": "R-3m", "property": "one free layer's structure and bands, and the energy to peel it off the crystal", "method": {"name": "r²SCAN+rVV10, with HSE06 for the gap that is marked so", "program": "dft", "known_error": "In our tests its exfoliation energies lay within the wide scatter of measurements for three crystals and 35% under the one measurement for a fourth, the gaps of 11 monolayers were on average a fifth narrower than tunnelling spectra give on a substrate (which itself narrows them), and the ionisation energies of three dichalcogenides were within 0.15 eV of the usual values on a substrate, so that with the narrow gaps their affinities came out 0.4 to 0.6 eV too large, while wide-gap BN's ionisation energy was 1.5 eV too small. Those tests were all without HSE06."}, "notes": ["Here k is in the reciprocal vectors of the layer's cell.", "The layer's values leave out spin–orbit coupling.", "The shortest contact between the crystal's layers is Se–Se.", "The layer was relaxed with about 14 Å of vacuum between its images, keeping its symmetry, and wasn't tested for distortions or unstable vibrations. Its cell is converged to about 0.3% by its stress, with any steps made between relaxations in fixed cells.", "The space group and the ground state are the bulk crystal's, as are the sizes of the errors in the later notes, though their warnings about the method hold for the layer too.", "The remaining notes are on the crystal's structure and ground state.", "The gap in r²SCAN+rVV10 is typically 20 to 30% too narrow, by our tests."], "caution": "Some of these results are doubtful; see the notes after them.", "structure": {"free_layer": {"layer_group_in_its_standard_setting": "p-3m1", "cell": {"a": 3.255, "b": 3.255, "gamma": 120.0}, "columns": ["element", "x", "y", "height_Å"], "atoms": [["B", 0.0, 0.0, -0.841], ["B", 0.0, 0.0, 0.841], ["Se", 0.3333, 0.6667, -1.76], ["Se", 0.6667, 0.3333, 1.76]], "relaxed_in": "r²SCAN+rVV10"}, "bulk_crystal": {"cell": {"a": 3.255, "c": 21.233}, "sites": [["B", "6c", 0, 0, 0.0396], ["Se", "6c", 0, 0, 0.2504]], "relaxed_in": "r²SCAN+rVV10", "starting_structure": "a calculated one from the Open Quantum Materials Database"}}, "values": {"exfoliation_energy_meV_per_Å2": 17.7, "exfoliation_energy_meV_per_atom": 41, "layer_band_gap_eV": 3.24, "layer_gap_is_direct": false, "layer_least_direct_gap_eV": 3.65, "layer_valence_top_at": "a point near k = (0.05, 0.03)", "layer_conduction_bottom_at": "M", "layer_band_gap_hse06_eV": 3.86, "layer_ionisation_energy_eV": 5.91, "layer_electron_affinity_eV": 2.66, "layer_magnetic_order": "none", "layer_thickness_between_outermost_nuclei_Å": 3.52, "layer_strain_when_freed_percent": 0.0, "layer_spacing_in_the_crystal_Å": 7.08, "shortest_contact_between_layers_Å": 4.02}, "ground_state": {"method": "r²SCAN+rVV10", "program": "dft", "energy_above_hull_meV_per_atom": 12, "magnetic_order": "none"}, "notes_on_the_results": {"notes": ["Where the edges lie is less sure than the gap, since other valleys may come close.", "In HSE06, by the DFT code, at the same positions and without spin–orbit coupling, the layer's gap is 3.86 eV, indirect by 0.46 eV. The crystal's gap in HSE06 is 2.65 eV.", "The remaining notes are on the crystal's structure and ground state.", "The crystal lies 12 meV per atom above another structure of this formula, one from our own calculations in space group C2/m."]}, "run_times": {"this_property": ["r²SCAN+rVV10 single point, 7 runs (4 atoms): from 3 s (49 k-points, cell with vacuum) to 7 s (196 k-points) on 4 vCPUs (AMD EPYC), summing to 37 s.", "r²SCAN+rVV10 relaxation in a fixed cell, 2 runs (4 atoms, 49 k-points, cell with vacuum, 3 steps): 5 to 6 s each on 4 vCPUs (AMD EPYC).", "r²SCAN+rVV10 single point with band energies, 2 runs (4 atoms, 49 k-points, cell with vacuum): 10 s (bands at 61 k-points) and 12 s (bands at 72 k-points) on 4 vCPUs (AMD EPYC).", "HSE06 single point with band energies, 3 runs (4 atoms): from 6 s (36 k-points, bands at 3 k-points, cell with vacuum) to 8 s (196 k-points, bands at 2 k-points) on 16 vCPUs (AMD EPYC), summing to 21 s.", "Together these used 10 vCPU-minutes."]}}